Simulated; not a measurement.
{"series": "The residual resistivity of Hf2Si (CuAl2 type) as it loses its order", "what_changes": "the long-range chemical order, and lastly the lattice", "about": "These values are gathered from the members' own records, and the series may have further members that aren't given here. A pair of members is compared in the methods that have both. The methods disagree on it if two put it in opposite orders, each by more than any stated margin, and it's otherwise too close to tell if one is within that margin. Signs are counted likewise. A percentage is null where the mean size is within the margin. Agreement between methods doesn't show that they're right.", "quantities": [{"quantity": "the residual resistivity, in µΩ·cm", "methods_and_checks": [{"for": ["an order of 0.74"], "about": "The Kubo–Greenwood formula on plane-wave DFT in VASP, with our own extrapolation from an added scattering rate η to none, in three random supercells of about 200 sites, with their atoms at rest after relaxations by a learned potential and then PBEsol. The cells' scatter leaves a value unsure by several per cent or more, in all the methods alike, so close members' order is unsure. We didn't calculate whether a crystal would hold so much disorder. We compared about 680 of our results with about 3 defects for each 100 sites, in PBEsol, with the dilute limit by another method and program, which they needn't match exactly. In hosts with ample carriers, about 530 defects with no spin gave a median of 0.99 times that limit, with four fifths between 0.78 and 1.22 times, and all between 0.3 and 2.5. Another 70 weak scatterers, whose limit is under 5 µΩ·cm, gave 0.8 to 2.3 times, and 34 that were run with spin 0.2 to 1.9. In semimetals and other hosts with few carriers, 46 gave 0.1 to 3.3 times. That leaves out the cases that we call unresolved and ten whose guests lay in another place, and no larger amount was compared. The functionals share these errors, so their spread is no bound on them. This method narrowly passed its lab check on crystals. r²SCAN (or PBEsol, for three with moments) was off by a factor of 1.32 on average, where our limit for passing is 1.35, against the measured residual resistivities of 21 crystals with 2 to 26% of vacancies or solutes. It gave 0.6 to 1.3 times the measured value, but 3.5 times for one nitride whose perfect crystal is unstable. It put in the right order all ten pairs that differ only in amount, and whose measured values differ by over 20%. None had interstitials or exchanged atoms, and none was of NiAl, TiN, Ru, Mo, Rh or Ir."}, {"for": ["amorphous"], "about": "The Kubo–Greenwood formula on plane-wave DFT in VASP, with our own extrapolation from an added scattering rate η to none, in three glasses of about 140 atoms that a learned potential quenched, with their atoms at rest after relaxations by a learned potential and then PBEsol. The cells' scatter leaves a value unsure by several per cent or more, in all the methods alike, so close members' order is unsure. We haven't tested the size of the glass's cell, or the speed of its quench. This method missed its lab check on glasses. r²SCAN (or PBEsol, for one with moments) was off by a factor of 1.5 on average, where our limit for passing is 1.35, against the measured resistivities of 14 amorphous alloys of transition metals with Si, Al or N. It was too low for 12 of them, and sevenfold too low for the richest in Si. It also put two of Ti with Si in the wrong order, among three pairs that differ only in composition. All were of two elements, only one had N, and none had Cu, Ru, Rh, Ir, B, C, O or two transition metals."}], "members": [{"member": "an order of 0.74", "r²SCAN": 188.0, "PBEsol": 181.0, "LDA": 180.0}, {"member": "amorphous", "note": "A relaxation stopped early, with forces of up to 0.10 eV/Å and pressures of up to 0.1 GPa.", "r²SCAN": 205.0, "PBEsol": 191.0, "LDA": 188.0}], "agreement": {"margin": 2.0, "all methods": {"on_each_member's_sign": {"agree": 2, "disagree": 0}, "on_each_pair's_order": {"agree": 1, "disagree": 0}}, "PBEsol against r²SCAN": {"on_each_member's_sign": {"agree": 2, "disagree": 0}, "on_each_pair's_order": {"agree": 1, "disagree": 0}, "mean_difference": -10.5, "mean_absolute_difference_as_percent_of_the_mean_size": 5.3, "mean_absolute_difference_in_changes_between_members_as_percent_of_their_mean_size": 41.2}, "LDA against r²SCAN": {"on_each_member's_sign": {"agree": 2, "disagree": 0}, "on_each_pair's_order": {"agree": 1, "disagree": 0}, "mean_difference": -12.5, "mean_absolute_difference_as_percent_of_the_mean_size": 6.4, "mean_absolute_difference_in_changes_between_members_as_percent_of_their_mean_size": 52.9}}}]}